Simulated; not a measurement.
{"fragment": "cyclo[CH2CH2CH2CH2CH]", "formula": "C5H9", "face": "CoSi(100)", "about": "Part of a network of reactions for the thermal atomic layer deposition of CoSi on itself. The slab was cut from the crystal at rev-vdW-DF2's lattice (a = 4.419 Å), and is 7.5 Å thick, with its lowest 50% of atoms held and Co and Si outermost. In rev-vdW-DF2 it had the lowest surface energy, by only 1 to 3%, of 29 endings of 6 low-index faces that aren't polar, each in its smallest cell, at chemical potentials midway between those of the film's equilibria with its two neighbouring solids. In rev-vdW-DF2's tests of this slab with Cl, CO and an adatom, a finer k-mesh than the energies' moved an energy of adsorption by up to 0.008 eV (0.5%), a wider cell (where the site was the same) by 0.005 eV (0.3%), and more held layers by 0.01 eV (0.7%), where the percentages are of those energies' mean size. The clean slab has no moment in rev-vdW-DF2, but r²SCAN+rVV10 has a magnetic state that is 20 meV an atom lower, which isn't used.", "method": "Plane-wave PAW DFT. rev-vdW-DF2 made the structures and vibrations, from starts that learned potentials proposed, and r²SCAN+rVV10, optB88-vdW and RPBE are single points on those structures. optB88-vdW is close kin to rev-vdW-DF2, so their agreement shows little, and RPBE has no dispersion, so it binds large fragments too weakly. A star marks what is adsorbed. Each fragment is alone in its cell on a clean face, where a film that grows is crowded and rough. Energies are electronic, with no zero-point energy unless they say so. The slab is Co48Si48, with its lowest 48 atoms held, in a cell of 1.17 nm² by 25 Å, with a dipole correction. Its k-mesh is 2×2 shifted for structures and 3×3 for energies, which are extrapolated from a Gaussian smearing of 0.2 eV. Each energy had a search for lower electronic states. rev-vdW-DF2's also tested for a magnet, and the other methods have spin only where it found one. Free molecules and solids were relaxed in rev-vdW-DF2 too, in cells and meshes of their own, and each method has one cutoff for them and the slab. Atoms count as bonded within 1.22 times the sum of their covalent radii plus 0.1 Å, and hollows of different stacking aren't told apart. Wavenumbers are with the slab held still, so by the reduced mass the stretch of a bond to one of its atoms is too low, by up to about half where that atom is much the lighter.", "search": "The learned potential PET-MAD relaxed 112 starts, which were made by docking it at random sites. It then tried 96 changes to the lowest. Another learned potential relaxed 144 more starts. DFT relaxed 5 of the proposed structures.", "known_errors": ["Against 9 binding energies of H, O and small molecules on Ru, Rh and Ir, derived from measurements, the mean absolute error was 0.33 eV (29% of the mean size) in rev-vdW-DF2, 0.49 (43%) in r²SCAN+rVV10, 0.33 (29%) in optB88-vdW and 0.29 (25%) in RPBE. In rev-vdW-DF2, all of them were too strong. RPBE's error is mostly that of NH₃ and two alkanes, which it binds too weakly or not at all. In rev-vdW-DF2, 7 differences between them of over 0.2 eV (0.61 on average) were 25% off, and 100% had the right sign. So rev-vdW-DF2 missed our pass mark (0.2 eV and 25%, with differences under 50% off and 85% right in sign). Trends between faces are barely tested. No measured case had a halogen, a precursor or a large ligand, or was on Mo or a compound.", "A random 75 early fragments were searched again, about three times as hard and from another seed. In rev-vdW-DF2 that found a state over 0.1 eV lower (3% of a mean formation energy) in 6 of them, by at most 0.8 eV. The larger ones among them had had about 50 to 65 starts on PET-MAD, where later ones have 112."], "first_starts_that_became_something_else_on_PET-MAD": {"cyclo[CH2CH2CH2CHCH]* + H*": 3}, "formation_energy_eV": {"reaction": "5 CH4(g) → cyclo[CH2CH2CH2CH2CH]* + 5.5 H2(g)", "rev-vdW-DF2": 3.18, "r²SCAN+rVV10": 3.54, "optB88-vdW": 3.15, "RPBE": 4.88, "range": "1.73 eV, 47% of their mean size (0.39 eV without RPBE)", "signs": "agree"}, "in_rev-vdW-DF2": {"bonded": "C to 1 Si; H to 1 Co", "bonds_to_the_slab_Å": {"C1–Si(s)": [1.95], "H8–Co(s)": [1.84]}, "own_bonds_Å": {"C1–C3": 1.53, "C3–C6": 1.53, "C6–C9": 1.54, "C1–C12": 1.55, "C9–C12": 1.55}, "bader_charge_e": -0.56, "bader_charges_e": {"C1": -0.58, "C3": 0.04, "C6": 0.04, "C9": 0.03, "C12": 0.03}, "work_function_eV": {"clean": 4.79, "with_it": 4.28}, "d_band_centre_of_the_bonded_atoms_when_clean_eV": -1.05, "largest_move_of_a_slab_atom_Å": 0.16, "poses_and_their_eV_above_it_on_the_structures_mesh": [["C to 1 Si; H to 1 Co", 0.0], ["C to 1 Si", 0.03], ["C to 1 Si", 0.06]], "structure_Å": "C1 0.00 0.00 2.08; H2 -1.09 -0.03 2.20; C3 0.70 -1.19 2.74; H4 0.33 -1.30 3.78; H5 0.55 -2.15 2.23; C6 2.16 -0.74 2.79; H7 2.79 -1.30 3.49; H8 2.67 -0.94 1.78; C9 2.12 0.78 3.06; H10 2.84 1.32 2.43; H11 2.39 0.99 4.11; C12 0.65 1.21 2.78; H13 0.61 2.14 2.18; H14 0.12 1.42 3.72; Si(s) 0.36 0.07 0.16; Co(s) 2.53 -0.95 -0.05"}, "run_times": ["a search for a fragment's poses with the learned potential PET-MAD (110 atoms): 886 s on 16 vCPUs (AMD EPYC).", "relaxations with a learned potential, and not DFT (110 atoms): 24 s on one shared H100.", "rev-vdW-DF2 relaxation of a slab, 6 runs (96 to 110 atoms): 26 to 350 s each on 16 vCPUs (AMD EPYC, Intel Xeon).", "rev-vdW-DF2 single point on a slab, with a search for lower electronic states, 3 runs (96 to 110 atoms): 18 to 833 s each on 16 vCPUs (AMD EPYC).", "r²SCAN+rVV10 single point on a slab, with a search for lower electronic states, 2 runs (96 to 110 atoms): 173 to 208 s each on 16 vCPUs (AMD EPYC).", "optB88-vdW single point on a slab, with a search for lower electronic states, 2 runs (96 to 110 atoms): 42 to 82 s each on 16 vCPUs (AMD EPYC).", "RPBE single point on a slab, with a search for lower electronic states, 2 runs (96 to 110 atoms): 36 to 83 s each on 16 vCPUs (AMD EPYC).", "rev-vdW-DF2 force constants of an adsorbate by finite differences in the DFT code, 3 runs (110 atoms): 595 to 739 s each on 16 vCPUs (AMD EPYC)."]}